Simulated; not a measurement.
{"material": "amorphous Hf₇₇Al₁₅Zr₈ oxynitride with 22% N", "nominal_atomic_percent": {"Al": 5.49, "Hf": 28.16, "N": 13.95, "O": 49.47, "Zr": 2.93}, "how_its_cells_were_made": "The learned potential PET-MAD-S 1.6 cooled 6 melts of about 99 atoms (starting temperature 4300 to 4500 K) at 94 to 99 K/ps, with its pressure corrected to DFT's, to 45% of their starting temperature, and then to 300 K in a few ps. VASP, in r²SCAN+rVV10 without spin, then relaxed each glass's atoms and volume at 0 K. Springs kept the hot anions from pairing. So fast a quench leaves more disorder than a real glass has, and the composition may really crystallise or unmix.", "cells": 6, "density": {"method": "The volume that VASP's r²SCAN+rVV10 gave after the learned potential's quench.", "known_error": "It was 4% from the measured density (root mean square) in 45 oxide glasses and dense films.", "g_per_cm3": 8.71}, "thermal_conductivity": {"method": "Calculated by the harmonic theory of Allen and Feldman, in r²SCAN+rVV10 without spin, by our plane-wave PAW DFT code. That relaxed each cell's atoms again at its volume, to 0.003 eV/Å, and found its force constants by perturbation theory, at 500 eV and Γ. They were interpolated to 4×4×4 wavevectors, with the long-ranged forces of the Born charges. A mode's diffusivity sums its couplings to the others by the heat flux, and we gave that sum's delta function a Gaussian's standard deviation of 1.2 to 1.3 meV, which is four spacings of the lower half of the modes. The modes have Bose–Einstein statistics, and the structure is frozen at every temperature. Anharmonicity, the long free paths of sound waves, any electrons' heat and a film's interfaces are left out.", "known_error": "It usually reads low, and it failed its check on films. For about 55 bulk oxide glasses at room temperature, it gave a median 0.8 of the measured value, and 0.65 to 1.1 for eight in ten. About a quarter of those were measured as diffusivities, which we multiplied by our own heat capacities. For 19 oxide and nitride films the median was 0.8 too, but that range was 0.5 to 1.6, and it predicted the changes between one laboratory's films no better than assuming none. In–Zn and In–Ga–Zn oxides read 0.45 to 0.75, and no oxide of Hf or Zr could be checked. Other temperatures are nearly unchecked, and the cold values can be much lower still, as Si₃N₄'s was at 100 K.", "numerical_tests": "In tests on three to fourteen oxide cells each, other k-points, a higher cutoff or HSE06 moved the value at 300 K by under 2%. Twice the atoms moved Al₂O₃'s by 2%, and SiO₂'s by −1 ± 8%. VASP's force constants, with our own sum, agreed within 3% in two cells.", "cautions": ["Some of these results are doubtful; see the notes after them."], "at_300_k_w_per_m_k": 0.831, "its_standard_error_over_the_cells": 0.02, "by_cell_at_300_k_w_per_m_k": {"1": 0.754, "2": 0.867, "3": 0.864, "4": 0.819, "5": 0.802, "6": 0.878}, "thermal_diffusivity_at_300_k_mm2_per_s": 0.331, "by_temperature_w_per_m_k": {"100 K": 0.4, "150 K": 0.555, "200 K": 0.675, "250 K": 0.765, "300 K": 0.831, "400 K": 0.913, "500 K": 0.96, "600 K": 0.988}, "notes_on_the_results": {"cautions": ["In cell 3, the Bragg reflections are near or over our limit for a glass, so there may be some crystalline order."]}}, "minimum_thermal_conductivity": {"method": "Cahill and Pohl's formula, for comparison, with the speeds of sound from Voigt's averages of VASP's r²SCAN+rVV10 elastic constants. For those a learned potential proposed how the ions follow a strain.", "known_error": "For about 75 oxides and nitrides, the value at 300 K was a median 1.0 times the measured one, and 0.7 to 1.6 for eight in ten. Such cells' Young's moduli average about a fifth under the measured ones, so the speeds are probably a tenth low.", "longitudinal_and_transverse_speeds_km_per_s": [5.2, 2.7], "at_300_k_w_per_m_k": 0.98, "at_high_temperature_w_per_m_k": 1.1}, "thermodynamics": {"method": "Our harmonic sums over the same r²SCAN+rVV10 modes of our DFT code, at constant volume.", "known_error": "They weren't checked against measurements. They leave out anharmonicity, expansion, the glass transition and the configurational entropy.", "heat_capacity_j_per_g_k": {"100 K": 0.118, "150 K": 0.177, "200 K": 0.224, "250 K": 0.261, "300 K": 0.288, "400 K": 0.323, "500 K": 0.343, "600 K": 0.356}, "vibrational_entropy_at_300_k_j_per_k_and_mole_of_atoms": 19.4, "zero_point_energy_mev_per_atom": 70.7}, "vibrations": {"method": "Our sums over the same harmonic r²SCAN+rVV10 modes and Allen–Feldman diffusivities of our DFT code, with the cells pooled. A participation ratio is 1 where all atoms share a mode's energy equally.", "known_error": "They weren't checked against measurements. In four cells of various glasses, VASP's wavenumbers agreed within about 5 cm⁻¹ (root mean square). So small a cell describes the lowest band poorly, and overstates a localised mode's participation ratio.", "columns": ["per cent of the modes", "their mean diffusivity in mm²/s", "per cent of the conductivity at 300 K", "their mean participation ratio at Γ", "per cent of the infrared intensity at Γ, by the Born charges of every cell"], "by_wavenumber_per_cm": {"0 to 50": [1.4, 0.909, 5.2, 0.17, 0.2], "50 to 100": [7.6, 0.485, 14.9, 0.23, 0.8], "100 to 150": [10.5, 0.382, 15.9, 0.25, 1.3], "150 to 200": [8.5, 0.327, 10.7, 0.3, 2.6], "200 to 250": [7.4, 0.253, 6.9, 0.35, 5.3], "250 to 300": [6.5, 0.256, 5.9, 0.32, 9.2], "300 to 350": [6.4, 0.283, 6.0, 0.33, 14.0], "350 to 400": [6.5, 0.323, 6.6, 0.34, 11.7], "400 to 450": [6.8, 0.32, 6.4, 0.33, 11.1], "450 to 500": [7.0, 0.303, 5.7, 0.32, 10.8], "500 to 550": [6.5, 0.295, 4.7, 0.31, 11.4], "550 to 600": [5.8, 0.276, 3.6, 0.29, 7.7], "600 to 650": [4.6, 0.265, 2.4, 0.26, 3.8], "650 to 700": [3.8, 0.273, 1.9, 0.28, 2.8], "700 to 750": [3.8, 0.272, 1.7, 0.24, 2.7], "750 to 800": [3.3, 0.211, 1.0, 0.18, 1.9], "800 to 850": [2.3, 0.117, 0.3, 0.11, 1.4], "850 to 900": [1.1, 0.068, 0.1, 0.05, 1.0], "900 to 950": [0.2, 0.027, 0.0, 0.02, 0.2]}}, "dielectric_response": {"method": "Perturbation theory in r²SCAN+rVV10 by our DFT code, on a shifted 2×2×2 mesh, with the ions' part from the harmonic modes at Γ. One soft mode can dominate that part in a cell, so these are medians over every cell.", "known_error": "These weren't themselves checked against measurements. In 356 oxide cells both constants were a median 2% above those of a method in VASP, whose static constant erred by about 25% against measured oxides. That one was 1.6 to 1.8 times too high for five of nine films with much La or Zr, and only 0.4 to 0.6 of the four highest measured constants, those of Nb₂O₅, SrTa₂O₆, LaLuO₃ and a bismuth borate.", "electronic_dielectric_constant": 4.91, "static_dielectric_constant": 21.7, "mean_born_charges_e": {"Al": 3.01, "Hf": 4.93, "N": -3.1, "O": -2.56, "Zr": 5.07}}, "run_times": ["r²SCAN+rVV10 relaxation, perturbation theory with a field and Allen–Feldman sums in our DFT code, 6 runs (96 to 101 atoms): 714 to 860 s each on 16 vCPUs (AMD EPYC)."]}